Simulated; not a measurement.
{"formula": "C10H11F3O2S", "space_group": "P2_1", "property": "orbital make-up of the electronic states", "method": {"name": "r²SCAN+rVV10, with Löwdin's projections of the states", "program": "our DFT code", "known_error": "In our tests on 61 crystals, our DFT code and VASP agreed within 0.05 eV on a centre and 1 point on a share nine times in ten, but another choice of orbitals often changes a share by 10 to 60% of itself, and typically moves a centre by 0.1 eV, or by 0.3 for an early metal's d and 0.7 for a metal's p."}, "notes": ["Our DFT code projects the states on free atoms' orbitals, made orthogonal by Löwdin's method, and our own script averages over energy, so counts and shares are approximate.", "A shell's centre is the mean energy of the middle 80% of its filled states, over all its element's atoms, and its marks are the means around their 10% and 90% points. Its count includes its share of the bonds, so a formally empty shell has one too.", "What a shell has below the lowest energy that is counted, as in the 2s bands of N, O and F, is left out, so its count can be short.", "Energies are from the valence-band top, and states are counted down to −12 eV. A shell may have gaps between its marks, so its centre is a mean and needn't be a level. Weight in a distant band can pull a mark far out, and the centre too.", "The shares of the highest filled and the lowest empty state are means over any states that are degenerate with them. Those within 0.3 eV can differ, since a flatter band nearby can outweigh that state.", "The rest of the states lies in shells that aren't named, such as most elements' outer s, or in no orbital, as between the atoms.", "The remaining notes are on the crystal's structure and ground state.", "In a crystal of molecules, the gap in r²SCAN+rVV10 was typically 35 to 45% narrower than by G₀W₀ in our tests."], "values": {"filled_shells": {"C 2p": {"electrons_per_atom": 2.7, "centre_eV": -4.96, "lower_mark_eV": -9.5, "upper_mark_eV": -1.1}, "H 1s": {"electrons_per_atom": 0.7, "centre_eV": -5.5, "lower_mark_eV": -9.9, "upper_mark_eV": -2.8}, "O 2p": {"electrons_per_atom": 4.8, "centre_eV": -3.45, "lower_mark_eV": -7.9, "upper_mark_eV": -1.0}, "S 3p": {"electrons_per_atom": 2.7, "centre_eV": -4.83, "lower_mark_eV": -8.1, "upper_mark_eV": -0.6}, "F 2p": {"electrons_per_atom": 5.2, "centre_eV": -6.23, "lower_mark_eV": -9.8, "upper_mark_eV": -4.4}}, "shares_within_0.3_eV_of_the_valence_band_top_percent": {"C 2p": 41, "O 2p": 30, "S 3p": 17, "H 1s": 3, "the rest": 8}, "shares_within_0.3_eV_of_the_conduction_band_bottom_percent": {"C 2p": 71, "S 3p": 10, "H 1s": 5, "O 2p": 2, "the rest": 12}, "shares_of_the_highest_filled_state_percent": {"C 2p": 43, "O 2p": 26, "S 3p": 19, "H 1s": 3, "the rest": 9}, "shares_of_the_lowest_empty_state_percent": {"C 2p": 67, "S 3p": 12, "H 1s": 6, "O 2p": 2, "the rest": 13}}, "structure": {"cell": {"a": 6.172, "b": 8.859, "c": 9.7, "beta": 102.22}, "sites": [["C", "2a", 0.0076, 0, 0.2113], ["C", "2a", 0.1137, 0.9083, 0.3413], ["C", "2a", 0.2503, 0.9765, 0.8048], ["C", "2a", 0.2694, 0.8842, 0.6925], ["C", "2a", 0.3557, 0.4753, 0.2912], ["C", "2a", 0.3767, 0.5645, 0.177], ["C", "2a", 0.3627, 0.8984, 0.3538], ["C", "2a", 0.3992, 0.1709, 0.9893], ["C", "2a", 0.4252, 0.0692, 0.8707], ["C", "2a", 0.4659, 0.8876, 0.6434], ["H", "2a", 0.1038, 0.2596, 0.6274], ["H", "2a", 0.0753, 0.9689, 0.432], ["H", "2a", 0.0973, 0.977, 0.8426], ["H", "2a", 0.1326, 0.812, 0.6433], ["H", "2a", 0.2048, 0.4755, 0.3312], ["H", "2a", 0.2375, 0.6339, 0.126], ["H", "2a", 0.2356, 0.2233, 0.968], ["H", "2a", 0.4019, 0.8453, 0.2604], ["H", "2a", 0.4162, 0.1081, 0.0879], ["H", "2a", 0.4466, 0.0071, 0.3731], ["H", "2a", 0.4752, 0.7596, -0.0073], ["O", "2a", 0.0239, 0.7624, 0.327], ["O", "2a", 0.2667, 0.2725, 0.5082], ["S", "2a", 0.4911, 0.7723, 0.497], ["F", "2a", 0.0444, 0.9375, 0.0916], ["F", "2a", 0.0839, 0.1424, 0.2166], ["F", "2a", 0.2136, 0.5071, 0.8013]], "relaxed_in": "r²SCAN+rVV10", "starting_structure": "a measured one from the Crystallography Open Database"}, "ground_state": {"method": "r²SCAN+rVV10", "program": "our DFT code", "energy_above_hull_meV_per_atom": 233, "magnetic_order": "none"}, "notes_on_the_results": {"notes": ["The remaining notes are on the crystal's structure and ground state.", "Its volume ends 8% smaller than in the measured structure from which it began. The calculation leaves out thermal and zero-point expansion."]}, "run_times": {"this_property": ["Our DFT code, r²SCAN+rVV10 single point with density of states (54 atoms, 36 k-points, 378-point k-mesh for the density of states): 2.1 min on 16 vCPUs (AMD EPYC)."]}}